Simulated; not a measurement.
{"formula": "TlMnPdCl6", "space_group": "P1", "property": "magnetic ground state among collinear orders", "method": {"name": "r²SCAN+U+rVV10 (U = 1.7 eV on Mn)", "program": "dft", "known_error": "On oxides and halides with a U in our tests, it told rightly whether a magnet has a net moment or is an antiferromagnet in 158 of 184, missed measured ordered moments by 0.3 μB on average, and gave an order to 10 of 11 that really have none. Its competing phases and elements may have used any of our builds. Put on one zero, their energies agreed within 0.13 meV per atom in nine of ten, but about one magnetic run in fifty ended in another state."}, "notes": ["The moments are spins alone, and a site's is that within a sphere whose radius is about 0.4 of its atom's shortest bond.", "A label such as Cl1 counts that element's sites, in the structure's order.", "The values with spin–orbit coupling rest on a further run, with no atom moved and the spins started along c. All the others leave it out.", "In our tests on five chlorides and bromides, the gap in r²SCAN with a U was up to 1.5 eV too narrow."], "caution": "Some of these results are doubtful; see the notes after them.", "values": {"magnetic_order": "ferromagnetic", "kind_of_order_is_decided_in_this_method": false, "net_moment_μB_per_formula_unit": 4.0, "magnetisation_T": 0.19, "site_moments_μB": {"Mn": 3.71, "Cl1": 0.05, "Cl4": -0.05, "Cl6": -0.04}, "with_spin_orbit": {"sizes_of_spin_moments_μB": {"Mn": 3.71}, "net_spin_moment_μB_per_formula_unit": 4.0}, "without_it_on_the_same_k_points": {"sizes_of_spin_moments_μB": {"Mn": 3.71}, "net_spin_moment_μB_per_formula_unit": 4.0}, "list_of_orders": [{"order": "spins opposed in none of the Mn–Mn pairs at 5.85 Å, all at 6.40 Å and none at 7.04 Å", "energy_meV_per_magnetic_atom": -0.1}, {"order": "parallel spins", "energy_meV_per_magnetic_atom": 0}, {"order": "spins opposed in all of the Mn–Mn pairs at 5.85 Å, all at 6.40 Å and none at 7.04 Å", "energy_meV_per_magnetic_atom": 0.4}, {"order": "spins opposed in none of the Mn–Mn pairs at 5.85 Å, all at 6.40 Å and all at 7.04 Å", "energy_meV_per_magnetic_atom": 0.5}]}, "structure": {"cell": {"a": 5.847, "b": 6.401, "c": 7.379, "alpha": 85.34, "beta": 63.08, "gamma": 79.05}, "sites": [["Tl", "1a", 0, 0, 0], ["Mn", "1a", 0.6917, 0.5746, 0.5705], ["Pd", "1a", 0.3181, 0.3269, 0.4435], ["Cl", "1a", -0.082, 0.2243, 0.6234], ["Cl", "1a", 0.2729, 0.4854, 0.7355], ["Cl", "1a", 0.3929, 0.1618, 0.1553], ["Cl", "1a", 0.6056, 0.7462, 0.8515], ["Cl", "1a", 0.7039, 0.4596, 0.2711], ["Cl", "1a", 1.0054, 0.76, 0.3768]], "relaxed_in": "r²SCAN+U+rVV10 (U = 1.7 eV on Mn)", "starting_structure": "a calculated one from the Alexandria database"}, "ground_state": {"method": "r²SCAN+U+rVV10", "program": "dft", "energy_above_hull_meV_per_atom": 125}, "notes_on_the_results": {"notes": ["By their coarse meshes of k-points, the list's energies can be several meV off.", "The crystal's relaxation moved far from the starting structure.", "The magnetic order is undecided, since the lowest states are too close to rank with confidence. One of them has opposed spins and no net moment, and the values are for another.", "No state is clearly lower than this one, of those found from 12 collinear starts. The list's distances and energies, per Mn, are from rougher runs with fewer k-points, on the structure relaxed from parallel spins. With the full k-points, and relaxed only where that promised a gain, the best other state lies 0.1 meV per Mn lower. That is so slight that parallel spins are shown by convention. The gap depends on the order: in r²SCAN+U+rVV10 and on the same k-points, another state, with opposed spins and no net moment, has a gap that is 0.08 eV wider. In the rougher runs, an opposed order at +0.5 meV per Mn has a gap in r²SCAN+U+rVV10 that is 0.15 eV wider than parallel spins'. The list leaves out further states, from +1.3 up.", "The electrons with a U may settle in several states, and this is the lowest that a search found in this cell."]}}